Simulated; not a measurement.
{"material": "amorphous Si₉₅Li₅ oxide", "family": "silicate glasses and oxynitrides", "design": {"base": "Si", "second": "Li", "second_percent": 5, "third": null, "third_percent": 0, "fourth": null, "fourth_percent": 0, "nitrogen": 0}, "nominal_atomic_percent": {"Li": 1.71, "O": 65.81, "Si": 32.48}, "method": "One cell of this glass, which learned potentials quenched from the melt and DFT then relaxed. One cell's values scatter about the glass's. Springs kept the hot anions from pairing. So fast a quench leaves more disorder than a real glass has, and the composition may really crystallise or unmix. VASP then calculated the cells in r²SCAN+rVV10 at one k-point, without spin. A cell counts as relaxed if no force is over 0.15 eV/Å. A learned potential proposes how the ions follow a strain or a field, and directions in which it slides are pinned. That can leave one cell's modulus a fifth too high. The moduli are Voigt's averages, an upper bound. Neighbours are counted within 1.32 times the cation's usual distance to its three nearest anions, and their means are over the cations. The mean bond length averages each kind of bond's median. The formation energy is from the elements' crystals and molecules, whose runs had their own cutoff and k-meshes, with no correction. The electrons' responses are plain r²SCAN's. The spectrum is of independent electrons on a finer mesh, with the empty bands raised by HSE06's shift. Tauc's line is fitted where α is 30,000 to 200,000 per cm, and no gap is given where it ends well below the cells' lowest transitions. The index is at 633 nm, from ε∞ in a finite field, with that spectrum's dispersion.", "check_against_measurements": {"summary": "Against measurements on dense films and bulk glasses of oxides and oxynitrides, this method's mean error, and its root-mean-square error in a change, were: density 1% low and 5% (45 cases); Young's modulus 18% low and 21% (29 cases); index 1% high and 3% (34 cases); dielectric constant κ 3% low and 37% (76 cases); Tauc gap 13% low and 23% (31 cases, and 1 with no value). Over amorphous materials of all sorts, they were 1% high and 2% for 50 bond lengths, and 1% high and 13% for 53 coordination numbers. No formation energy or thermal conductivity was compared.", "properties": {"density": {"bar": "met", "least_change_taken_as_resolved": "12%"}, "Young's modulus": {"bar": "missed, with an error in a change of 21% (23% among films), against a bar of 11% and 64% for predicting no change", "least_change_taken_as_resolved": "26%"}, "refractive index": {"bar": "missed, with an error in a change of 4.1% among films, against a bar of 3.5% and 19% for predicting no change", "least_change_taken_as_resolved": "7%"}, "dielectric constant κ": {"bar": "missed, with an error in a change of 37% (45% among films), against a bar of 15% and 90% for predicting no change", "least_change_taken_as_resolved": "45%"}, "Tauc gap": {"bar": "missed, with an error in a change of 23%, against a bar of 9% and 39% for predicting no change", "least_change_taken_as_resolved": "26%"}, "mean bond length": {"bar": "missed, with an error in a change of 2.7% among films, against a bar of 2% and 22% for predicting no change", "least_change_taken_as_resolved": "4%"}, "mean coordination number": {"bar": "missed, with an error in a change of 13% (15% among films), against a bar of 10% and 69% for predicting no change", "least_change_taken_as_resolved": "17%"}}}, "atoms_in_the_cell": {"Li": 2, "O": 65, "Si": 32}, "density_g_per_cm3": 2.18, "youngs_modulus_gpa": 68.214, "mean_coordination": 4.029, "mean_bond_length_angstrom": 1.66, "formation_energy_ev_per_atom": -2.959, "static_dielectric_constant": 3.84, "refractive_index": 1.458, "tauc_gap_ev": 7.88, "bulk_modulus_gpa": 40.497, "shear_modulus_gpa": 27.973, "electronic_dielectric_constant": 2.103, "hse06_gap_between_levels_at_gamma_ev": 6.266, "failures": [], "structure_from_the_learned_potential": {"cubic_cell_side_angstrom": 11.431, "positions_angstrom": {"Li": [[7.832, 6.973, 1.128], [6.556, 6.677, 10.615]], "O": [[11.412, 4.317, 10.299], [11.355, 6.996, 10.914], [0.094, 7.111, 5.905], [6.626, 2.53, 8.369], [0.677, 10.496, 3.324], [2.885, 5.363, 6.929], [8.297, 5.784, 11.079], [0.313, 1.469, 6.646], [3.197, 10.945, 2.809], [7.529, 10.337, 1.219], [9.356, 1.99, 7.685], [9.016, 3.39, 4.428], [3.796, 1.369, 1.049], [2.623, 2.695, 6.317], [6.104, 5.419, 1.598], [5.538, 0.685, 2.931], [6.713, 3.427, 3.222], [4.704, 2.453, 10.296], [2.212, 4.92, 3.978], [3.461, 7.128, 5.042], [8.615, 5.056, 2.417], [2.24, 8.216, 10.633], [6.368, 4.528, 10.048], [9.679, 5.958, 4.578], [7.004, 6.486, 4.734], [0.469, 6.292, 8.433], [9.793, 9.943, 2.35], [0.054, 1.841, 9.326], [4.96, 10.354, 0.983], [10.628, 11.141, 8.202], [6.656, 8.815, 5.613], [5.497, 11.066, 5.343], [7.543, 3.409, 0.681], [4.791, 5.005, 4.613], [4.491, 4.161, 8.374], [2.215, 0.34, 5.148], [4.326, 9.145, 6.671], [1.074, 2.448, 4.239], [3.931, 4.028, 0.889], [7.062, 1.614, 5.011], [2.04, 8.12, 7.166], [5.486, 6.107, 6.918], [6.509, 8.085, 0.381], [8.758, 9.568, 9.121], [7.983, 0.597, 9.35], [9.122, 8.25, 5.311], [4.291, 6.529, 0.019], [3.795, 6.22, 2.518], [1.606, 3.683, 8.456], [7.745, 8.41, 3.114], [11.167, 4.402, 3.277], [6.571, 10.37, 7.703], [8.66, 3.244, 9.82], [11.096, 7.996, 3.506], [2.404, 9.314, 4.789], [2.1, 2.677, 10.878], [6.892, 4.117, 5.805], [2.109, 5.659, 10.379], [11.281, 9.547, 10.243], [10.896, 8.612, 7.872], [7.731, 10.904, 3.79], [6.392, 10.18, 10.252], [0.674, 4.346, 5.945], [3.975, 6.809, 8.936], [0.583, 8.904, 1.226]], "Si": [[0.909, 4.057, 4.336], [6.313, 9.645, 0.354], [0.542, 7.532, 7.384], [7.225, 4.296, 1.976], [7.863, 4.311, 10.759], [0.661, 8.444, 11.117], [4.395, 0.122, 1.907], [3.158, 6.88, 10.355], [7.425, 10.529, 9.088], [10.364, 9.725, 8.902], [1.539, 1.699, 5.608], [7.43, 3.115, 4.652], [7.634, 7.978, 4.696], [4.215, 5.648, 7.819], [5.555, 3.363, 9.264], [2.146, 10.664, 3.979], [5.754, 9.87, 6.401], [3.521, 5.847, 4.068], [11.259, 9.334, 2.594], [0.955, 3.089, 9.801], [6.435, 0.347, 4.231], [3.067, 8.425, 5.936], [0.531, 5.807, 9.995], [10.808, 1.28, 7.949], [1.943, 4.044, 6.946], [10.391, 7.371, 4.817], [9.618, 4.674, 3.64], [3.618, 2.64, 0.069], [6.041, 5.461, 5.531], [4.507, 5.506, 1.261], [8.205, 9.919, 2.599], [8.153, 2.099, 8.788]]}}, "structure_relaxed_by_dft": {"cubic_cell_side_angstrom": 11.415, "positions_angstrom": {"Li": [[7.807, 6.96, 1.15], [6.538, 6.664, 10.584]], "O": [[11.39, 4.313, 10.301], [11.346, 6.994, 10.91], [0.098, 7.099, 5.893], [6.604, 2.523, 8.345], [0.67, 10.486, 3.339], [2.871, 5.368, 6.92], [8.286, 5.783, 11.062], [0.315, 1.471, 6.635], [3.189, 10.932, 2.813], [7.514, 10.328, 1.204], [9.333, 1.983, 7.657], [9.022, 3.377, 4.417], [3.784, 1.376, 1.06], [2.629, 2.698, 6.316], [6.098, 5.409, 1.598], [5.531, 0.691, 2.929], [6.71, 3.421, 3.228], [4.691, 2.455, 10.288], [2.219, 4.917, 3.974], [3.474, 7.116, 5.051], [8.607, 5.042, 2.407], [2.243, 8.216, 10.61], [6.354, 4.523, 10.033], [9.67, 5.945, 4.564], [7.001, 6.467, 4.711], [0.468, 6.274, 8.424], [9.781, 9.931, 2.335], [0.04, 1.836, 9.31], [4.942, 10.343, 0.987], [10.607, 11.119, 8.178], [6.63, 8.795, 5.585], [5.485, 11.051, 5.336], [7.528, 3.397, 0.674], [4.79, 4.987, 4.605], [4.476, 4.158, 8.357], [2.223, 0.332, 5.158], [4.319, 9.132, 6.679], [1.093, 2.443, 4.23], [3.919, 4.029, 0.898], [7.069, 1.604, 5.012], [2.035, 8.109, 7.168], [5.485, 6.098, 6.904], [6.481, 8.071, 0.386], [8.741, 9.551, 9.124], [7.966, 0.596, 9.34], [9.106, 8.236, 5.303], [4.295, 6.517, 0.009], [3.796, 6.234, 2.517], [1.593, 3.685, 8.447], [7.74, 8.392, 3.094], [11.163, 4.397, 3.257], [6.574, 10.348, 7.685], [8.641, 3.242, 9.792], [11.079, 7.983, 3.492], [2.406, 9.288, 4.782], [2.091, 2.674, 10.866], [6.904, 4.11, 5.808], [2.112, 5.655, 10.362], [11.263, 9.544, 10.234], [10.873, 8.588, 7.868], [7.716, 10.882, 3.781], [6.364, 10.166, 10.233], [0.665, 4.339, 5.932], [3.977, 6.808, 8.916], [0.6, 8.902, 1.23]], "Si": [[0.916, 4.051, 4.322], [6.289, 9.632, 0.353], [0.538, 7.514, 7.376], [7.215, 4.282, 1.973], [7.851, 4.308, 10.74], [0.668, 8.445, 11.103], [4.382, 0.129, 1.912], [3.161, 6.878, 10.334], [7.41, 10.512, 9.078], [10.346, 9.709, 8.89], [1.549, 1.696, 5.606], [7.436, 3.107, 4.653], [7.621, 7.962, 4.679], [4.209, 5.645, 7.801], [5.538, 3.358, 9.247], [2.144, 10.645, 3.987], [5.744, 9.851, 6.391], [3.527, 5.843, 4.066], [11.249, 9.327, 2.592], [0.942, 3.084, 9.791], [6.426, 0.348, 4.229], [3.064, 8.41, 5.941], [0.529, 5.801, 9.988], [10.786, 1.274, 7.929], [1.935, 4.045, 6.938], [10.379, 7.358, 4.808], [9.616, 4.663, 3.625], [3.605, 2.643, 0.076], [6.043, 5.447, 5.52], [4.501, 5.507, 1.261], [8.194, 9.906, 2.583], [8.133, 2.095, 8.764]]}}, "run_times": ["melt and quench on the learned potential PET-MAD-S 1.6 (with VASP's single points, to correct its pressure), 4 runs (99 to 102 atoms): 5,007 to 5,578 s each on 4 vCPUs (AMD EPYC, Intel Xeon).", "r²SCAN+rVV10 relaxation in VASP, 6 runs (99 to 102 atoms): 277 to 746 s each on 16 vCPUs (AMD EPYC, Intel Xeon).", "r²SCAN response to a field in VASP, 4 runs (99 to 102 atoms): 1,047 to 1,710 s each on 16 vCPUs (AMD EPYC, Intel Xeon).", "r²SCAN+rVV10 force constants in VASP, 4 runs (99 to 102 atoms): 393 to 779 s each on 16 vCPUs (AMD EPYC, Intel Xeon).", "r²SCAN+rVV10 elastic constants in VASP, 6 runs (99 to 102 atoms): 708 to 1,124 s each on 16 vCPUs (AMD EPYC, Intel Xeon).", "HSE06 levels in VASP, 4 runs (99 to 102 atoms): 110 to 184 s each on 16 vCPUs (AMD EPYC, Intel Xeon).", "r²SCAN optical spectrum in VASP, 4 runs (99 to 102 atoms): 369 to 601 s each on 16 vCPUs (AMD EPYC, Intel Xeon).", "melt and quench on the learned potential PET-MAD-S 1.6, 2 runs (99 atoms): 3,436 to 9,451 s each on 4 vCPUs (AMD EPYC, Intel Xeon).", "r²SCAN response to a field in VASP (again, by damped steps, as the Born charges had missed their sum rule), 3 runs (99 to 102 atoms): 1,494 to 2,213 s each on 16 vCPUs (AMD EPYC, Intel Xeon)."]}